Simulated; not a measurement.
{"material": "Fm-3m Au(111) on Pm-3m VRh₃(110)", "family": "joints between two conductors", "design": {"substrate": "VRh3", "film": "Au", "fit": 1}, "method": "One abrupt interface between two stoichiometric slabs in vacuum, at 0 K, with the film strained to the substrate. Indices are on the axes of each space group's standard setting. Each crystal was relaxed beforehand in r²SCAN+rVV10 in VASP. The learned potential PET-MAD ranked its faces and endings, and with D3 chose the arrangement, and but for magnetic metals and some other magnets set the film's thinning and inner displacements and each slab's far face, which DFT holds as they are. r²SCAN+rVV10 in our DFT code (PAW, 480 eV, dipole correction) relaxed up to 6 Å on each side of the interface, and the same atoms of each slab alone, for up to three pairs of endings. The values are those of the pair with the highest work of separation less the cost of its two cuts, which is the potential's less what the bare slabs gain in DFT.", "check_against_measurements": {"summary": "The works were compared with published values for 30 pairs. The 6 pairs of solid elements, whose values rest on estimated surface energies, were 0.27 J/m² off (root mean square), but the 24 of a metal on a carbide, nitride or boride, mostly measured as liquid drops and then raised by 28% (the median by which the solid metals' calculated surface energies exceed their liquids' measured surface tensions), were 1.3 J/m² too high on average, and their differences hardly beat predicting none (1.15 against 1.26 J/m²). The work functions of 41 faces, nearly all of elements, were 0.31 eV off, and 0.11 eV too low on average. Works between other compounds, and the distance, are unchecked. About a fifth of the library was added after this comparison: most of its magnets, ordered alloys and semimetals, every crystal of over 24 atoms, and those with Pr, Nd or a noble gas.", "properties": {"work of separation": {"bar": "missed, with an error in a change of 1.18 J/m², against a bar of 0.45 and 1.44 for predicting no change", "least_change_taken_as_resolved": "1.45 J/m²"}, "contact potential": {"bar": "missed, with an error in a change of 0.41 eV, against a bar of 0.30 and 0.82 for predicting no change", "least_change_taken_as_resolved": "0.45 eV"}}}, "warnings": ["Nothing tests how far the two crystals would react in time, or whether this interface could be grown. Other faces, endings or oxygen contents can give very different values."], "caution": "Some of these results are doubtful; see the notes after them.", "substrate": {"formula": "VRh3", "space_group": "Pm-3m", "lattice_lengths_A": [3.769, 3.769, 3.769], "face": "(110)", "cells_in_the_ending": 1, "outer_planes_before_relaxing": "Rh, VRh at 1.3 Å, Rh₂ at 2.7 Å (the cut goes through a plane of Rh₂, and leaves it partly filled, with Rh)", "on_the_relaxed_bare_face": "each element's outermost atom lies at a depth of 0.0 Å for Rh and 1.3 Å for V", "bare_work_function_eV": 4.21}, "film": {"formula": "Au", "space_group": "Fm-3m", "lattice_lengths_A": [4.112, 4.112, 4.112], "face": "(111)", "cells_in_the_ending": 1, "outer_planes_before_relaxing": "Au, Au at 2.4 Å", "note": "The lattice lengths are the unstrained crystal's, and the bare levels the strained film's.", "bare_work_function_eV": 5.25}, "fit": "11 cells of Au(111) on 4 of VRh₃(110), with [2-31] along [001], in 80.4 Å² and 135 atoms; the film is strained by +3.2% and −3.2% in the plane and +0.0% along its normal", "values": {"work_of_separation_J_per_m2": 3.4, "shortest_distance_across_A": 2.63, "contact_potential_eV": 1.04}, "standard_errors": {}, "definitions": {"work_of_separation_J_per_m2": "The energy to part the interface into two relaxed slabs, with the film still strained.", "shortest_distance_across_A": "The shortest distance between an atom of the substrate and one of the film.", "contact_potential_eV": "The film's work function less the substrate's, on the bare faces that join."}, "search": ["the learned potential PET-MAD, with D3's dispersion, relaxed 32 placings of 3 pairs of endings, and has a work of separation of 3.49 J/m² for this one", "VRh₃ ends, before relaxing and in one cell of its face, in Rh, VRh at 1.3 Å, Rh₂ at 2.7 Å (the cut goes through a plane of Rh₂, and leaves it partly filled, with Rh)"], "other_endings": ["in the same DFT with VRh₃ ending in VRh, Rh₂ at 1.3 Å, VRh at 2.7 Å, which ranks 0.11 J/m² behind: contact potential +0.91 eV and work of separation 3.12 J/m², with a bare work function of 4.34 eV for VRh₃ and Au–V nearest across (its joined cell's furthest atom, of Au, moved 1.72 Å; less sure, for a rearranged joined cell)", "in the same DFT with VRh₃ ending in Rh₂, VRh at 1.3 Å, Rh₂ at 2.7 Å, which ranks 0.17 J/m² behind: contact potential +0.93 eV and work of separation 3.08 J/m², with a bare work function of 4.32 eV for VRh₃ and Au–Rh nearest across (its joined cell's furthest atom, of Au, moved 1.49 Å; less sure, for a rearranged joined cell)"], "bonding": "shortest distance across 2.63 Å (Au–Rh, the film's atom first); contacts within 1.17 times their covalent radii and 0.7 Å of both atoms' shortest: Au–Rh 47.3 per nm² at 2.63–3.13 Å, Au–V 14.9 per nm² at 2.73–2.99 Å", "structure": {"cell_A": [[7.539, 0.0, 0.0], [0.0, 10.661, 0.0], [0.0, 0.0, 38.4]], "symbols": "Rh V Rh Rh Rh V Rh Rh Rh V Rh Rh Rh V Rh Rh Rh V Rh Rh Rh V Rh Rh Rh V Rh Rh Rh V Rh Rh Rh V Rh Rh Rh V Rh Rh Rh V Rh Rh Rh V Rh Rh Rh V Rh Rh Rh V Rh Rh Rh V Rh Rh Rh V Rh Rh Rh V Rh Rh Rh V Rh Rh Rh V Rh Rh Rh V Rh Rh Au Au Au Au Au Au Au Au Au Au Au Au Au Au Au Au Au Au Au Au Au Au Au Au Au Au Au Au Au Au Au Au Au Au Au Au Au Au Au Au Au Au Au Au Au Au Au Au Au Au Au Au Au Au Au", "substrate_atoms": 80, "positions_from_the_learned_potential_A": [[1.89, 4.67, 7.11], [0.0, 0.05, 8.35], [7.54, 2.7, 8.24], [1.88, 1.34, 9.51], [1.88, 3.96, 9.59], [0.0, 2.65, 10.83], [7.54, 0.0, 10.9], [1.88, 4.0, 12.22], [1.88, 1.33, 12.2], [0.0, 0.0, 13.52], [0.0, 2.67, 13.52], [1.88, 1.33, 14.84], [1.88, 3.99, 14.86], [0.0, 2.67, 16.19], [7.54, 0.01, 16.17], [1.89, 4.03, 17.51], [1.88, 1.37, 17.48], [7.53, 10.61, 18.84], [7.54, 2.75, 18.77], [1.89, 4.16, 20.14], [1.89, 10.01, 7.11], [0.0, 5.38, 8.35], [7.54, 8.03, 8.24], [1.88, 6.67, 9.51], [1.88, 9.29, 9.59], [0.0, 7.99, 10.83], [7.54, 5.33, 10.9], [1.88, 9.33, 12.22], [1.88, 6.66, 12.2], [0.0, 5.33, 13.52], [0.0, 8.0, 13.52], [1.88, 6.66, 14.84], [1.88, 9.33, 14.85], [0.0, 8.0, 16.18], [7.54, 5.33, 16.18], [1.9, 9.35, 17.47], [1.88, 6.7, 17.47], [0.01, 5.29, 18.85], [0.0, 8.1, 18.71], [1.91, 9.48, 20.08], [5.66, 4.67, 7.11], [3.77, 0.05, 8.35], [3.77, 2.7, 8.24], [5.65, 1.34, 9.51], [5.65, 3.96, 9.59], [3.77, 2.65, 10.83], [3.77, 0.0, 10.9], [5.65, 4.0, 12.22], [5.65, 1.33, 12.2], [3.77, 0.0, 13.52], [3.77, 2.67, 13.52], [5.66, 1.33, 14.84], [5.65, 3.99, 14.86], [3.77, 2.67, 16.19], [3.77, 0.02, 16.17], [5.64, 4.03, 17.51], [5.66, 1.37, 17.48], [3.77, 10.61, 18.85], [3.77, 2.74, 18.78], [5.68, 4.15, 20.14], [5.66, 10.01, 7.11], [3.77, 5.38, 8.35], [3.77, 8.03, 8.24], [5.65, 6.67, 9.51], [5.65, 9.29, 9.59], [3.77, 7.99, 10.83], [3.77, 5.33, 10.9], [5.65, 9.33, 12.22], [5.65, 6.66, 12.2], [3.77, 5.33, 13.52], [3.77, 8.0, 13.52], [5.66, 6.66, 14.84], [5.65, 9.33, 14.85], [3.77, 7.99, 16.18], [3.77, 5.34, 16.18], [5.64, 9.36, 17.49], [5.66, 6.7, 17.48], [3.78, 5.29, 18.87], [3.77, 8.05, 18.76], [5.64, 9.46, 20.11], [0.23, 0.72, 31.29], [6.15, 1.04, 28.86], [6.59, 10.08, 26.49], [0.2, 0.8, 24.2], [5.66, 1.43, 20.23], [2.28, 9.44, 31.29], [0.67, 9.76, 28.86], [1.11, 8.14, 26.49], [2.05, 9.41, 23.83], [0.03, 10.4, 21.76], [5.02, 10.41, 31.29], [3.41, 0.07, 28.86], [3.85, 9.11, 26.49], [5.24, 10.17, 24.03], [3.73, 0.19, 21.84], [1.6, 6.54, 31.29], [7.52, 6.86, 28.86], [0.42, 5.23, 26.49], [1.36, 6.69, 23.99], [5.74, 6.81, 20.23], [4.34, 7.51, 31.29], [2.72, 7.82, 28.86], [3.16, 6.2, 26.49], [4.18, 7.47, 24.25], [1.82, 6.81, 20.23], [7.08, 8.47, 31.29], [5.46, 8.79, 28.86], [5.9, 7.17, 26.49], [6.64, 8.01, 22.71], [3.72, 8.22, 21.75], [0.91, 3.63, 31.29], [6.83, 3.95, 28.86], [7.27, 2.32, 26.49], [0.83, 3.75, 24.15], [7.46, 2.64, 21.88], [3.65, 4.6, 31.29], [2.04, 4.92, 28.86], [2.48, 3.29, 26.49], [3.48, 4.55, 24.21], [0.06, 5.41, 21.8], [6.39, 5.57, 31.29], [4.78, 5.89, 28.86], [5.22, 4.26, 26.49], [6.16, 5.54, 24.12], [3.8, 5.54, 21.74], [2.97, 1.69, 31.29], [1.35, 2.01, 28.86], [1.79, 0.38, 26.49], [2.88, 1.57, 24.16], [1.85, 1.46, 20.26], [5.71, 2.66, 31.29], [4.09, 2.98, 28.86], [4.53, 1.35, 26.49], [5.6, 2.58, 24.06], [3.81, 2.89, 21.88]], "relaxed_positions_A": [[1.89, 4.67, 7.11], [0.0, 0.05, 8.35], [7.54, 2.7, 8.24], [1.88, 1.34, 9.51], [1.88, 3.96, 9.59], [0.0, 2.65, 10.83], [7.54, 0.0, 10.9], [1.88, 4.0, 12.22], [1.88, 1.33, 12.2], [0.0, 0.0, 13.52], [0.0, 2.67, 13.52], [1.88, 1.34, 14.85], [1.88, 4.0, 14.86], [-0.0, 2.66, 16.22], [7.54, 0.01, 16.18], [1.89, 4.03, 17.52], [1.88, 1.37, 17.48], [7.53, 10.63, 18.84], [7.54, 2.74, 18.79], [1.88, 4.14, 20.14], [1.89, 10.01, 7.11], [0.0, 5.38, 8.35], [7.54, 8.03, 8.24], [1.88, 6.67, 9.51], [1.88, 9.29, 9.59], [0.0, 7.99, 10.83], [7.54, 5.33, 10.9], [1.88, 9.33, 12.22], [1.88, 6.66, 12.2], [0.0, 5.33, 13.52], [0.0, 8.0, 13.52], [1.88, 6.66, 14.85], [1.88, 9.34, 14.85], [-0.0, 8.0, 16.2], [7.54, 5.34, 16.18], [1.9, 9.36, 17.49], [1.88, 6.7, 17.47], [0.01, 5.28, 18.86], [0.0, 8.1, 18.74], [1.89, 9.47, 20.08], [5.66, 4.67, 7.11], [3.77, 0.05, 8.35], [3.77, 2.7, 8.24], [5.65, 1.34, 9.51], [5.65, 3.96, 9.59], [3.77, 2.65, 10.83], [3.77, 0.0, 10.9], [5.65, 4.0, 12.22], [5.65, 1.33, 12.2], [3.77, 0.0, 13.52], [3.77, 2.67, 13.52], [5.66, 1.33, 14.85], [5.65, 4.0, 14.86], [3.77, 2.66, 16.21], [3.77, 0.02, 16.17], [5.65, 4.04, 17.53], [5.65, 1.37, 17.47], [3.76, 10.61, 18.87], [3.77, 2.74, 18.79], [5.68, 4.13, 20.13], [5.66, 10.01, 7.11], [3.77, 5.38, 8.35], [3.77, 8.03, 8.24], [5.65, 6.67, 9.51], [5.65, 9.29, 9.59], [3.77, 7.99, 10.83], [3.77, 5.33, 10.9], [5.65, 9.33, 12.22], [5.65, 6.66, 12.2], [3.77, 5.33, 13.52], [3.77, 8.0, 13.52], [5.65, 6.66, 14.85], [5.65, 9.33, 14.85], [3.77, 7.99, 16.19], [3.77, 5.34, 16.18], [5.63, 9.36, 17.51], [5.66, 6.7, 17.47], [3.77, 5.3, 18.87], [3.77, 8.05, 18.78], [5.66, 9.45, 20.11], [0.24, 0.75, 31.24], [6.17, 1.07, 28.81], [6.61, 10.11, 26.44], [0.21, 0.84, 24.18], [5.64, 1.41, 20.25], [2.3, 9.47, 31.24], [0.68, 9.79, 28.81], [1.12, 8.17, 26.44], [2.04, 9.42, 23.82], [0.03, 10.4, 21.76], [5.04, 10.44, 31.24], [3.42, 0.1, 28.81], [3.87, 9.14, 26.44], [5.27, 10.19, 24.01], [3.72, 0.18, 21.85], [1.61, 6.57, 31.24], [7.54, 6.88, 28.81], [0.44, 5.26, 26.44], [1.37, 6.69, 23.98], [5.76, 6.8, 20.26], [4.36, 7.54, 31.24], [2.74, 7.85, 28.81], [3.18, 6.23, 26.44], [4.16, 7.51, 24.22], [1.8, 6.81, 20.25], [7.1, 8.5, 31.24], [5.48, 8.82, 28.81], [5.92, 7.2, 26.44], [6.67, 8.01, 22.71], [3.73, 8.21, 21.69], [0.93, 3.66, 31.24], [6.85, 3.98, 28.81], [7.29, 2.35, 26.44], [0.82, 3.77, 24.12], [7.45, 2.64, 21.85], [3.67, 4.63, 31.24], [2.05, 4.95, 28.81], [2.49, 3.32, 26.44], [3.48, 4.56, 24.17], [0.07, 5.4, 21.82], [6.41, 5.6, 31.24], [4.79, 5.92, 28.81], [5.24, 4.29, 26.44], [6.15, 5.57, 24.11], [3.79, 5.54, 21.71], [2.99, 1.72, 31.24], [1.37, 2.04, 28.81], [1.81, 0.41, 26.44], [2.9, 1.59, 24.13], [1.85, 1.45, 20.28], [5.73, 2.69, 31.24], [4.11, 3.01, 28.81], [4.55, 1.38, 26.44], [5.59, 2.61, 24.04], [3.8, 2.88, 21.85]], "largest_force_eV_per_A": 0.016}, "notes_on_the_results": {"warnings": ["The joined cell has rearranged, moving an atom of Au in Au by 2.3 Å, and another search could end elsewhere.", "The crystals have begun to react or mix, and the values include that. These atoms have lost at least half of their shortest bonds to their own crystal, and are bonded to the other: 3 Au of Au (from Au to Rh).", "Alone, the slab of VRh₃ has rearranged, moving an atom of Rh by 2.0 Å. Its bare levels are that slab's, and the work is measured against it."]}, "run_times": ["structure search with the learned potential PET-MAD and D3 (135 atoms): 342 s on 16 vCPUs (AMD EPYC).", "r²SCAN+rVV10 relaxation of a slab in our DFT code, 7 runs (55 to 135 atoms): 45 to 474 s each on 16 vCPUs (AMD EPYC, Intel Xeon).", "r²SCAN+rVV10 single point of a slab in our DFT code, 3 runs (135 atoms): 183 to 444 s each on 60 vCPUs (AMD EPYC, Intel Xeon).", "r²SCAN+rVV10 single point of a slab in our DFT code, 4 runs (55 to 80 atoms): 41 to 103 s each on 16 vCPUs (AMD EPYC)."]}